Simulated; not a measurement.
{"formula": "Al2S3", "space_group": "I4_1/amd", "property": "point defect", "of": {"defect": "S on Al's site", "site": ["Al", "16h", 0, 0.0204, 0.6683]}, "method": {"name": "HSE06 supercell at one k-point, with the atoms held where r²SCAN left them after a search in PBEsol, and corrected for its size", "program": "VASP 6.6.1, with our DFT code for the band gap and the permittivities, and pydefect 0.10.1 for the correction"}, "notes": ["Only the nearest neighbours are listed, so longer bonds may be left out.", "The remaining notes are on the crystal's structure and ground state.", "The gap in r²SCAN is typically 20 to 30% too narrow, by our tests."], "caution": "Some of these results are doubtful; see the notes after them.", "structure": {"origin_choice": 2, "cell": {"a": 7.049, "c": 29.966}, "sites": [["Al", "8c", 0, 0, 0], ["Al", "8e", 0, 0.25, 0.2047], ["Al", "16h", 0, 0.0204, 0.6683], ["S", "16h", 0, 0.0072, 0.7496], ["S", "16h", 0, 0.013, 0.078], ["S", "16h", 0, 0.0192, 0.4131]], "relaxed_in": "r²SCAN", "starting_structure": "a calculated one from the Materials Project"}, "values": {"host_band_gap_eV": 2.59, "stable_charges": [1, 0, -1], "transition_levels": [{"charges": "+1/0", "above_valence_band_eV": 0.88, "below_conduction_band_eV": 1.71}, {"charges": "0/-1", "above_valence_band_eV": 1.2, "below_conduction_band_eV": 1.38}]}, "ground_state": {"method": "r²SCAN", "program": "our DFT code", "energy_above_hull_meV_per_atom": 0, "magnetic_order": "none"}, "notes_on_the_results": {"notes": ["Charges from +3 to −1 were calculated, in a supercell of 80 atoms whose images lie 10.0 Å apart. There, at one mean-value k-point, away from Γ, VASP relaxed 20 defect structures with PBEsol, and then, with r²SCAN, the best at each charge that the defect held. A relaxation stops, often at its first step in the second functional, once it is predicted to gain under 4 meV more in the first or 8 meV in the second, and that gain is counted. One that runs out of steps may have up to 50 meV left. The size correction (after Kumagai and Oba) uses a static permittivity of 10.2 to 10.7 by axis. Of three sites it is on the one that is lowest at a charge of +3, by 0.92 and 1.07 eV in PBEsol. Its other charges were started only there, and on another site its levels may differ.", "VASP then ran HSE06 on three of the defect's structures and on the perfect cell, with the atoms held. Those are the states that were stable in r²SCAN or might become so, and the hybrid hasn't tested any other charge. The valence-band top is the perfect cell's highest level, moved by r²SCAN's step from its k-point to the true top, and the gap of 2.6 eV is HSE06's by our DFT code.", "As the Fermi level rises through the gap, the defect's charge goes from +1 to 0, then −1. (+1/0) lies 0.88 eV above the valence-band top and 1.71 eV below the conduction-band bottom. (0/−1) lies 1.20 eV above the valence-band top and 1.38 eV below the conduction-band bottom.", "Counting from the valence-band top, the study from r²SCAN's energies, in the same gap, has (+1/0) at 0.98 eV; (0/−1) at 1.40 eV.", "At a charge of +1, it has 4 S at 2.14 to 2.57 Å, where Al had 6 S at 2.33 to 2.51 Å (of which 2 S are now 2.77 Å away). At a charge of 0, with one unpaired electron and 74% of the atoms' spin on two S, it has 2 S at 2.09 Å, where Al had 6 S at 2.33 to 2.51 Å (of which 4 S are now 2.75 to 2.89 Å away), and lies 0.4 Å off the site. At a charge of −1, it has 2 S at 2.06 Å, where Al had 6 S at 2.33 to 2.51 Å (of which 4 S are now 2.91 to 3.16 Å away), and lies 0.8 Å off the site.", "HSE06 often makes so wide a gap too narrow, by a few tenths of an eV or, in the widest, by over 2 eV, so levels may lie further from one edge or both than is given, and one just inside the true gap may be missed."], "on_the_method": {"known_error": "This sort of defect wasn't checked systematically, but donors' levels deeper than 0.1 eV were 0.3 eV from measured ones on average, and anion vacancies' 0.5 eV."}}, "run_times": {"this_property": ["Our DFT code, r²SCAN single point (40 atoms, 25 k-points): 17 s on 4 vCPUs (AMD EPYC).", "Our DFT code, HSE06 single point with band energies (40 atoms, 25 k-points, bands at 1 k-point): 2.5 min on 32 vCPUs (AMD EPYC).", "Our DFT code, r²SCAN single point with band energies (40 atoms, 25 k-points, bands at 4 k-points): 9 s on 16 vCPUs (AMD EPYC).", "Our DFT code, r²SCAN DFPT Γ-point phonons, permittivity and Born charges with their ground state (40 atoms, 25 k-points, further k-points of its own for the field's response): 2.0 min on 16 vCPUs (AMD EPYC).", "pydefect, finite-size charge corrections, 21 runs: 2 to 3 s each on 4 vCPUs, summing to 47 s.", "Its runs, timed or not, include those on the perfect crystal, and the semilocal search for the defect's structures."]}}